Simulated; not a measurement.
{"formula": "TaNiB2", "space_group": "Pnma", "property": "dilute substitutional solute", "of": {"solute": "Ir"}, "method": {"name": "r²SCAN supercell, relaxed in a fixed cell and corrected for its strain", "program": "dft", "known_error": "In pure non-magnetic metals, plain r²SCAN missed 22 measured heats of solution by 0.13 eV on average and up to 0.5, 32 changes of volume by 0.6 Å³ and up to 3.8, with transition metals' the worst, and 18 bindings with a vacancy by 0.07 eV and up to 0.2, and all three heats at saturation were 0.3 to 0.7 eV too high; no compound was checked."}, "notes": ["One atom of Ir took the place of one of Ni or Ta or B in a supercell of 96 atoms that repeats every 10.1 Å, and the atoms were relaxed in the fixed cell. Each of four unlike sites was calculated.", "An element's sites are numbered in the order in which the structure lists them.", "The values leave out spin–orbit coupling."], "values": {"replaces": "Ni", "heat_of_solution_from_its_element_eV": 0.45, "chemical_potential_of_the_replaced_atom_for_that_heat_from_its_element_eV": -0.46, "heat_of_solution_at_saturation_eV": 0.9, "change_of_volume_Å3_per_solute_atom": 6.1}, "structure": {"cell": {"a": 5.992, "b": 3.108, "c": 8.132}, "sites": [["Ta", "4c", 0.133, 0.25, 0.1327], ["Ni", "4c", 0.0005, 0.25, 0.6159], ["B", "4c", 0.1715, 0.25, 0.8318], ["B", "4c", 0.241, 0.25, 0.4243]], "relaxed_in": "r²SCAN", "starting_structure": "a measured one from the Crystallography Open Database"}, "ground_state": {"method": "r²SCAN", "program": "dft", "energy_above_hull_meV_per_atom": 0, "magnetic_order": "none"}, "notes_on_the_results": {"notes": ["Its heat of solution on Ni is 0.45 eV, counted from fcc Ir (space group Fm-3m). That is for the growth of the host that favours the solute most, with a chemical potential, counted from the element at 0 K, of −0.46 eV for Ni, in equilibrium with solid Ta₅B₁₂ from our own calculations and solid Ta₃B₄ from the Materials Project. The heat would be 1.03 eV on Ta, 3.76 eV on B2 and 4.14 eV on B1, in the growth that favours each. So those differences needn't be site preferences. The Ir prefers the site of Ni to that of Ta by 1.23 eV where the host is grown poorest in Ni, the site of Ni to that of Ta by 0.47 eV where it is poorest in Ta, and the site of Ni to that of Ta by 1.24 eV where it is poorest in B. At saturation the heat on Ni is 0.90 eV, with chemical potentials, counted from the elements at 0 K, of −0.35 eV for Ir and −0.35 eV for Ni, in equilibrium with solid Ta₅B₁₂ from our own calculations, solid Ni₄B₃ from the Materials Project and solid TaIr₃ from the Materials Project. That heat depends on how stable solid Ta₅B₁₂ really is, for which only a predicted structure was used. The higher the heat at saturation, the less dissolves.", "With the Ir on Ni, relaxing moves the nearest atoms: 5 B by 0.06 Å outwards on average. The Ir stays on the site, and as nearest neighbours has 5 B at 2.10 to 2.20 Å and 2 Ni at 2.51 Å. By the cell's stress and the host's bulk modulus, each atom of Ir would swell the crystal by 6.1 Å³, or 64% of a mean atom's volume. For the fixed cell's strain, 0.02 eV has been taken off its energy there. For a large misfit, larger cells changed the heats by up to 0.2 eV in our three tests, and may change them by more. The Ir has next to no moment.", "On Ta the Ir would change the volume by −0.8 Å³, and has 9 B at 2.28 to 2.80 Å and 4 Ni at 2.76 Å. On B2 it would change the volume by +16.0 Å³, and has 2 B at 2.00 Å and 3 Ni at 2.36 to 2.41 Å. On B1 it would change the volume by +16.3 Å³, and has 2 B at 2.01 Å and 2 Ni at 2.28 to 2.33 Å.", "No site between the atoms was calculated. Each cell was relaxed again after the Ir had been pushed 0.3 Å off its place, so that no symmetry could hold it. That gained no more than 0.02 eV. A lower form may still have been missed. Zero-point motion and the entropy of vibrations are left out."]}, "run_times": {"this_property": ["Choice of a supercell: 3 s on 16 vCPUs (AMD EPYC).", "r²SCAN single point, 11 runs: from 15 s (16 atoms, 1,152 k-points) to 5.4 min (96 atoms, 192 k-points) on 16 vCPUs (AMD EPYC), summing to 28 min.", "r²SCAN relaxation in a fixed cell, 12 runs (96 atoms, 3×3×3 k-mesh): from 73 s (5 steps) to 2.4 min (6 steps) on 16 vCPUs (AMD EPYC), summing to 21 min.", "Together these used 13 vCPU-hours.", "Its runs, timed or not, include those on the perfect crystal, but not any shared ones behind its elements' energies and its competing phases."]}}